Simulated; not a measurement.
{"formula": "Sr3TiTaO7", "space_group": "Imm2", "property": "relaxed structure and formation energy", "method": {"name": "r²SCAN+U (U = 1.4 eV on Ti)", "program": "dft", "known_error": "On oxides and halides with a U in our tests, it missed measured formation enthalpies by 0.03 eV per atom and volumes by 1% on average. Its competing phases and elements may have used any of our builds. Put on one zero, their energies agreed within 0.13 meV per atom in nine of ten, but about one magnetic run in fifty ended in another state."}, "notes": ["A learned potential took the relaxation's first steps, and DFT finished it. No distortion of lower symmetry was looked for, except any that an order of spins or orbitals brings, so the crystal may be unstable against one.", "The energies of the metals with a U, and of O₂, F₂ and Cl₂, each have a shift that is fitted to measured formation enthalpies.", "The states at the Fermi level are averaged over about 0.1 eV.", "A label such as Sr1 counts that element's sites, in the structure's order.", "The formation energy is relative to fcc Sr (ferromagnetic in r²SCAN, unlike the real metal; the moments lower that metal by about 8 meV per Sr atom), Ti's fitted energy, bcc Ta and O₂'s fitted energy.", "Our list of phases has no other structure of this formula, so none was compared.", "r²SCAN+U can choose the wrong magnetic order, or give one to a crystal that really has none.", "A U can give moments to a compound with one d electron that really has none, as it does the metal SrVO₃, and VO₂, whose ions really pair.", "With a U, an order of the d orbitals can distort a crystal far more than it really does."], "caution": "Some of these results are doubtful; see the notes after them.", "structure": {"cell": {"a": 3.965, "b": 3.99, "c": 20.659}, "sites": [["Sr", "2a", 0, 0, 0], ["Sr", "2a", 0, 0, 0.1726], ["Sr", "2a", 0, 0, 0.3713], ["Ti", "2a", 0, 0, 0.5827], ["Ta", "2a", 0, 0, 0.7799], ["O", "2a", 0, 0, 0.4862], ["O", "2a", 0, 0, 0.686], ["O", "2a", 0, 0, 0.8777], ["O", "2b", 0, 0.5, 0.0886], ["O", "2b", 0, 0.5, 0.2819], ["O", "2b", 0, 0.5, 0.5861], ["O", "2b", 0, 0.5, 0.7821]], "relaxed_in": "r²SCAN+U (U = 1.4 eV on Ti)", "before_relaxation": {"source": "a calculated one, made by putting other elements into a structure from the Materials Project or the Crystallography Open Database and relaxing it with the learned potential PET-OMat", "space_group": "I4mm", "cell": {"a": 4.01, "c": 20.732}, "sites": [["Sr", "2a", 0, 0, 0], ["Sr", "2a", 0, 0, 0.172], ["Sr", "2a", 0, 0, 0.3705], ["Ti", "2a", 0, 0, 0.5822], ["Ta", "2a", 0, 0, 0.7796], ["O", "2a", 0, 0, 0.4868], ["O", "2a", 0, 0, 0.6842], ["O", "2a", 0, 0, 0.8786], ["O", "4b", 0, 0.5, 0.0863], ["O", "4b", 0, 0.5, 0.2815]]}}, "values": {"formation_energy_eV_per_atom": -3.324, "energy_above_hull_meV_per_atom": 23, "band_gap_eV": 0.0, "states_at_fermi_level_per_eV_per_atom": 0.11, "unenhanced_sommerfeld_coefficient_mJ_per_K2_per_mol_of_atoms": 0.25, "density_g_per_cm3": 6.13, "volume_Å3_per_atom": 13.62, "magnetic_order": "ferromagnetic", "kind_of_order_is_decided_in_this_method": false, "net_moment_μB_per_formula_unit": 0.67, "formation_energy_with_spin_orbit_eV_per_atom": -3.323, "band_gap_with_spin_orbit_eV": 0.0, "states_at_fermi_level_with_spin_orbit_per_eV_per_atom": 0.11, "dimensions_of_bonding": 3, "is_polar": true, "nearest_neighbours_Å": {"Ta–O": 1.94, "Ti–O": 1.99, "Sr–O": 2.37}, "neighbours": {"Sr1": "9 O at 2.53 to 2.83 Å", "Sr2": "12 O at 2.64 to 3.01 Å [SrO₁₂ cuboctahedron]", "Sr3": "9 O (1 at 2.37 and 8 at 2.71 to 2.82 Å)", "Ti": "6 O (3 at 1.99, 2 at 2.00 and 1 at 2.13 Å) [TiO₆ octahedron, angles 87 to 93°]", "Ta": "6 O at 1.94 to 2.02 Å [TaO₆ octahedron]", "O1": "1 Ti at 1.99 Å and 5 Sr (1 at 2.37 and 4 at 2.83 Å)", "O2": "1 Ta at 1.94 Å, 1 Ti at 2.13 Å (Ta–O–Ti 180°) and 4 Sr at 2.83 Å", "O3": "1 Ta at 2.02 Å and 5 Sr (1 at 2.53 and 4 at 2.82 Å)", "O4 and O6": "2 Ti at 1.99 to 2.00 Å (173 to 176° apart) and 4 Sr at 2.64 to 2.71 Å", "O5 and O7": "2 Ta at 1.98 to 2.00 Å (177 to 178° apart) and 4 Sr at 2.71 to 3.01 Å"}, "shortest_distances_of_other_pairs_Å": {"Sr–Ti": 3.29, "Sr–Ta": 3.39, "Sr–Sr": 3.57, "Ti–Ti": 3.96, "Ta–Ta": 3.96}, "lowest_mixture_of_other_formulas": [{"formula": "Sr2TiTaO6", "space_group": "P-1", "share_of_atoms": 0.486, "formation_energy_eV_per_atom": -3.406, "structure_is_from": "Alexandria"}, {"formula": "Sr6Ta2O11", "space_group": "P1", "share_of_atoms": 0.264, "formation_energy_eV_per_atom": -3.305, "structure_is_by_analogy": true}, {"formula": "Sr2TiO4", "space_group": "I4/mmm", "share_of_atoms": 0.243, "formation_energy_eV_per_atom": -3.37, "structure_is_from": "the Materials Project"}, {"formula": "Ta", "space_group": "P-42_1m", "share_of_atoms": 0.007, "formation_energy_eV_per_atom": -0.01, "lies_below_the_elements_reference": true, "structure_is_from": "the Materials Project"}], "energy_above_that_mixture_meV_per_atom": 23}, "notes_on_the_results": {"notes": ["The values with spin–orbit coupling rest on a further run, with no atom moved and the spins started along c. All the others leave it out. The coupling's change in the states at the Fermi level is only rough, above all near a band's edge, since its tetrahedra aren't corrected for the bands' curvature.", "The hull is built from a list of measured and predicted phases of these elements, in the same method. Most of those were relaxed by a learned potential and then loosely by DFT, which in a few left the potential's cell as it was. Where a further search of such a phase's structure and magnetic order ended lower and lowers the hull, that result counts.", "The crystal's structure is within 0.1 Å of space group I4mm.", "The crystal's relaxation began in space group I4mm with 12 atoms in the primitive cell, and didn't keep that symmetry.", "Through its 9 O, Sr1 shares faces with 5 Sr and 4 Ti, edges with 4 Sr, and corners with 8 Sr and 1 Ta. Through its 12 O, Sr2 shares faces with 6 Sr, 4 Ti and 4 Ta, and corners with 12 Sr. Through its 9 O, Sr3 shares faces with 5 Sr and 4 Ta, edges with 4 Sr, and corners with 8 Sr and 1 Ti. Through its 6 O, Ti shares faces with 8 Sr, and corners with 1 Sr, 4 Ti (Ti–O–Ti 173 to 176°) and 1 Ta. Through its 6 O, Ta shares faces with 8 Sr, and corners with 1 Sr, 1 Ti and 4 Ta (Ta–O–Ta 177 to 178°).", "The magnetic order is undecided, since the lowest states are too close to rank with confidence.", "Occupations of the d shells' natural orbitals, out of 1 for each spin, with U = 1.4 eV on Ti: Ti, majority 0.61, 0.26, 0.25, 0.24, 0.15 and minority 0.25, 0.23, 0.13 × 2, 0.12.", "The electrons with a U may settle in several states, and this is the lowest that a search found in this cell. The orbitals with a U have less symmetry than the starting structure, and the atoms were free to follow.", "Its Fermi level lies about 1.2 eV above a gap of about 2.3 eV, with 1 electron between them for every 12 atoms.", "The crystal comes out as a metal with its U, which suits insulators: a U favours moments, and an order of charges or orbitals that would open a gap can be missed."]}, "run_times": {"relaxation_and_ground_state": ["The learned potential PET-MAD, first guess at the structure, which DFT may not use (12 atoms): 18 s on 4 vCPUs (AMD EPYC).", "r²SCAN+U single point, 9 runs (12 atoms): from 14 s (64 k-points, spin-polarised) to 44 s (243 k-points, spin-polarised, light settings) on 4 vCPUs (AMD EPYC), summing to 4.0 min.", "r²SCAN+U single point, 6 runs (spin-polarised, light settings): from 18 s (12 atoms, 480 k-points) to 67 s (24 atoms, 100 k-points) on 16 vCPUs (AMD EPYC), summing to 3.8 min.", "r²SCAN+U search for the lowest filling of the orbitals, 3 runs (12 atoms, 25 k-points, spin-polarised, light settings): 12 s to 2.4 min each on 4 vCPUs (AMD EPYC), summing to 4.2 min.", "r²SCAN+U relaxation, 9 runs: from 22 s (12 atoms, 240 k-points, 9 steps) to 11 min (24 atoms, 800 k-points, spin-polarised, 10 steps) on 16 vCPUs, summing to 19 min.", "r²SCAN+U single point, 4 runs (spin-polarised): from 30 s (24 atoms, 100 k-points, light settings) to 7.5 min (24 atoms, 800 k-points) on 16 vCPUs (AMD EPYC), summing to 11 min.", "r²SCAN+U single point (48 atoms, 400 k-points, spin-polarised): 6.5 min on 32 vCPUs (AMD EPYC).", "r²SCAN+U single point (12 atoms, 35 k-points, spin-polarised, light settings): 13 s on 4 vCPUs (AMD EPYC).", "r²SCAN+U relaxation (48 atoms, 80 k-points, spin-polarised, 7 steps): 31 min on 16 vCPUs (AMD EPYC).", "r²SCAN+U single point with band energies (12 atoms, 1,600 k-points, bands at 282 k-points, spin-polarised): 79 s on 16 vCPUs (AMD EPYC).", "r²SCAN+U single point with density of states (12 atoms, 144 k-points, 1,152-point k-mesh for the density of states, spin-polarised): 23 s on 16 vCPUs (AMD EPYC).", "r²SCAN+U+SOC single point with density of states (12 atoms, 144 k-points, 1,152-point k-mesh for the density of states): 3.5 min on 16 vCPUs (AMD EPYC).", "Together these used 23 vCPU-hours."]}}